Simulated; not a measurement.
{"formula": "WCo5Al4", "space_group": "P4/mmm", "property": "magnetic ground state among collinear orders", "method": {"name": "r²SCAN", "program": "dft", "known_error": "On metals of V to Ni other than oxides and halides in our tests, it told rightly whether a magnet has a net moment or is an antiferromagnet in 82 of 96, made strong magnets' net moments 14% too large on average, and gave moments to 13 of 22 that have no magnetic order. Its competing phases and elements may have used any of our builds. Put on one zero, their energies agreed within 0.13 meV per atom in nine of ten, but about one magnetic run in fifty ended in another state."}, "notes": ["The moments are spins alone, and a site's is that within a sphere whose radius is about 0.4 of its atom's shortest bond.", "A label such as Co1 counts that element's sites, in the structure's order.", "The values with spin–orbit coupling rest on a further run, with no atom moved and the spins started along c. All the others leave it out.", "r²SCAN puts the magnetic metals Cr, Fe and Co too low in energy beside many of their compounds, so one that has been made can seem unstable, most of all where that element is among its competing phases.", "Plain r²SCAN's moments in the antiferromagnetic metals that we tested were about right where the measured ones are large, but 1 to 2 μB too high where those are about 2 μB or less. Plain r²SCAN also gives moments, small or large, to many metals that have no magnetic order."], "caution": "Some of these results are doubtful; see the notes after them.", "values": {"magnetic_order": "antiferromagnetic", "kind_of_order_is_decided_in_this_method": true, "net_moment_μB_per_formula_unit": 0.0, "site_moments_μB": {"Co1": [0.57, -0.57], "Co2": [1.27, -1.27], "Co3": [0.57, -0.57]}, "with_spin_orbit": {"sizes_of_spin_moments_μB": {"Co": {"from": 0.56, "to": 1.28}}}, "without_it_on_the_same_k_points": {"sizes_of_spin_moments_μB": {"Co": {"from": 0.56, "to": 1.28}}}, "list_of_orders": [{"order": "the ground state's order (spins opposed in all of the Co1–Co1 pairs at 2.78 Å, none of the Co1–Co3 pairs at 2.85 Å and all of the Co2–Co2 pairs at 3.47 Å)", "energy_meV_per_magnetic_atom": -37}, {"order": "spins opposed in half of the Co1–Co1 pairs at 2.78 Å, none of the Co1–Co3 pairs at 2.85 Å and all of the Co2–Co2 pairs at 3.47 Å (0.3 to 1.1 μB on Co)", "energy_meV_per_magnetic_atom": -28}, {"order": "spins opposed in all of the Co1–Co1 pairs at 2.78 Å, none of the Co1–Co3 pairs at 2.85 Å and none of the Co2–Co2 pairs at 3.47 Å", "energy_meV_per_magnetic_atom": -21}, {"order": "parallel spins (0.3 μB on Co)", "energy_meV_per_magnetic_atom": 0}]}, "structure": {"cell": {"a": 2.795, "c": 15.094}, "sites": [["W", "1a", 0, 0, 0], ["Co", "1d", 0.5, 0.5, 0.5], ["Co", "2h", 0.5, 0.5, 0.113], ["Co", "2h", 0.5, 0.5, 0.3087], ["Al", "2g", 0, 0, 0.2131], ["Al", "2g", 0, 0, 0.4043]], "relaxed_in": "r²SCAN", "starting_structure": "a calculated one from the Alexandria database"}, "ground_state": {"method": "r²SCAN", "program": "dft", "energy_above_hull_meV_per_atom": 29}, "notes_on_the_results": {"notes": ["By their coarse meshes of k-points, the list's energies can be several meV off.", "Spins are opposed in all of the Co1–Co1 pairs at 2.80 Å and in all of the Co2–Co2 pairs at 2.80 Å.", "This is the lowest state found from 30 collinear starts. The list's distances and energies, per Co, are from rougher runs with fewer k-points, on the structure relaxed from parallel spins. With the two compared states relaxed and with the full k-points, this state lies 46 meV per Co below parallel spins. The list leaves out further states, from −10.1 up."]}}